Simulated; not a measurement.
{"formula": "ZnGa8Al2", "space_group": "C2/m", "property": "plasma frequency and Fermi velocity", "method": {"name": "r²SCAN", "program": "The DFT code and BoltzTraP2 26.3.1", "known_error": "In our tests on 28 metals, its plasma frequencies missed the measured ones by 13% in the median and were mostly too high, most of all in the magnets Fe and FeSn, at 1.7 and 2.6 times the measured."}, "notes": ["BoltzTraP2 interpolated the bands from 6298 irreducible k-points. The sums over the Fermi surface are at 300 K, without spin–orbit coupling. The plasma frequency is Drude's, unscreened. All electrons are taken to have one mean free path λ, which isn't calculated. Correlations that make electrons heavier are left out."], "structure": {"cell": {"a": 17.469, "b": 4.004, "c": 5.722, "beta": 102.93}, "sites": [["Zn", "2a", 0, 0, 0], ["Ga", "4i", 0.1195, 0, 0.7851], ["Ga", "4i", 0.1332, 0, 0.3103], ["Ga", "4i", 0.2946, 0, 0.9117], ["Ga", "4i", 0.4764, 0, 0.6943], ["Al", "4i", 0.2975, 0, 0.4014]], "relaxed_in": "r²SCAN", "starting_structure": "a calculated one from the Alexandria database"}, "values": {"plasma_frequency_eV": 7.87, "rms_fermi_velocity_1e5_m_per_s": 11.0, "resistivity_times_mean_free_path_1e-16_ohm_m2": 9.28, "lowest_plasma_frequency_eV": 7.12, "highest_plasma_frequency_eV": 8.48, "resistivity_times_mean_free_path_along_best_axis_1e-16_ohm_m2": 8.26, "resistivity_times_mean_free_path_along_worst_axis_1e-16_ohm_m2": 11.1}, "ground_state": {"method": "r²SCAN", "program": "dft", "energy_above_hull_meV_per_atom": 108, "magnetic_order": "none"}, "notes_on_the_results": {"notes": ["The plasma frequency is 8.48 eV at 3° from c, 7.95 along b and 7.12 at 3° from the normal to the bc plane, with a root mean square of 7.87. On their own k-mesh, these sums have 0.35 states per eV and atom at the Fermi level.", "The resistivity times λ is 8.26 × 10⁻¹⁶ Ω m² along c, 8.91 along b and 11.1 normal to the bc plane, with a harmonic mean of 9.28."]}, "run_times": {"this_property": ["r²SCAN single point with band energies, 12 runs (11 atoms, 240 k-points): from 10 s (bands at 112 k-points) to 73 s (bands at 2,099 k-points) on 16 vCPUs (AMD EPYC), summing to 6.2 min.", "BoltzTraP2, band interpolation and Boltzmann transport, 4 runs (11 atoms, 9 bands): from 19 s (112 irreducible k-points) to 41 s (2,378 irreducible k-points) on 4 vCPUs (AMD EPYC), summing to 1.7 min.", "BoltzTraP2, band interpolation and Boltzmann transport (11 atoms, 9 bands, 6,298 irreducible k-points): 1.7 min on 32 vCPUs (Intel Xeon).", "Together these used 2.7 vCPU-hours."]}}